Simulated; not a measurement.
{"property": "adsorption energy", "adsorbate": "Hf(OtBu)4", "adsorbate_name": "tetrakis(tert-butoxo)hafnium", "adsorbate_formula": "C16H36HfO4", "surface": "Ru(0001), with a quarter layer of O in hcp hollows (2×2)", "series": ["Adsorption of compounds of Hf on Ru(0001), with a quarter layer of O in hcp hollows (2×2), changing the ligands", "Adsorption of Hf(OtBu)4 on metals with adsorbed O, changing the metal, with its usual cover of O", "Adsorption of Hf(OtBu)4 on the metals, nitrides and oxides that meet in selective deposition, changing the surface", "Adsorption of Hf(OtBu)4 on Ru(0001), changing how the surface is ended"], "definition": "The energy of the slab with one adsorbate, less those of the relaxed clean slab and the free adsorbate, so that a negative one means binding. It has no zero-point, thermal or spin–orbit term.", "method": "Plane-wave PAW DFT, with a dipole correction and Gaussian smearing of 0.2 eV, extrapolated to none. r²SCAN+rVV10 relaxed the slabs at a cutoff of 570 eV with a shifted 2×2 mesh, and their energies are single points with a shifted 3×3 mesh. rev-vdW-DF2 and vdW-DF2 each relaxed the lowest structure and its references again, with no search of its own (so a looser form may be lower in it) and with the slab scaled to its own lattice, at 510 eV (570 for vdW-DF2). The free adsorbate is in a box, at Γ with 0.01 eV of smearing, relaxed from a conformer that the learned potential OrbMol chose. The DFT code's cutoffs are the middle of a smooth edge, and its single points have its search for lower electronic states. The slab's runs have no spin.", "slab": "The slab was cut from the bulk crystal, with 4 atomic layers. The lowest 2 are held at the bulk's places. Its pattern was then repeated in a wider cell. Its cell has 112 Ru and 7 O, and one adsorbate on one side, which is 0.57 per nm².", "search": "The learned potential PET-MAD with D3 and another learned potential proposed poses from 240 starts and 48 further moves. DFT took a few steps in 11 trials, and went on to relax 5. The search was for the whole molecule, and didn't look for its reactions, whose products may lie much lower. One of DFT's starts was a structure from a separate study on the same slab. Whichever whole structure was lowest was relaxed further, with a tolerance of 0.005 eV/Å. Starts were put in contact, so a barrier may lie between the gas and a structure here.", "known_errors": "This sort of face wasn't checked against measurements. On others r²SCAN+rVV10 mostly bound small adsorbates too strongly, with mean errors of 23% for atoms, radicals and CO on bare metals, 31% for other molecules there and 41% on bare conducting compounds. Against the RPA on its own structures, on Cu, Ru, Mo and TiN, r²SCAN+rVV10 bound molecules more strongly by 0.42 eV on average (44%, in 38 cases), and atoms and radicals by 0.45 eV (12%, in 17). rev-vdW-DF2 did so by 21% and 13%. In 70 random cases, two searches that were at least as thorough as this one differed by over 0.05 eV in five (by up to 1.2 eV, or about 50%), and in a sixth only one of them found a minimum with the molecule whole. So a lower structure is missed in a few per cent or more. In 25 cases, 1.3 to 2 times the area moved the energy by 0.02 eV on average (1%), and 0.19 at most. On ten metallic faces two more held layers moved CO's and O's energies by 0.06 eV on average (2%), and by 0.13 at most.", "doubts": ["Some of these results are doubtful; see the notes after them."], "adsorption_energy_eV": {"r²SCAN+rVV10": -2.3, "rev-vdW-DF2": -1.56, "vdW-DF2": null}, "why_null": {"vdW-DF2": "It didn't keep this form in that functional. It is split into C12H27HfO3 (bonded to the surface's O) and C4H9O (bonded to the surface's Ru). Within the adsorbate 1 Hf–O bond opened. Within the slab 1 Ru–O bond opened and 1 Ru–O bond formed."}, "agreement": "The 2 functionals agree on the sign. They span 0.74 eV, or 32% of r²SCAN+rVV10's value.", "in_r²SCAN+rVV10": {"geometry": {"about": "A bond here is a distance within 0.4 Å of the sum of two covalent radii, or 0.3 Å with H.", "binding": "Its Hf is bonded to 1 O of the surface; 1 of its O is bonded to 1 Ru of the surface; 1 of its H is bonded to 1 Ru of the surface; 1 of its O is bonded to 2 Ru of the surface; 1 of its C is bonded to 1 Ru of the surface. Within the slab 1 Ru–O bond opened and 1 Ru–O bond formed.", "bonds_to_the_surface": {"adsorbate Hf (which had bonds to 4 O) to surface O (which had bonds to 3 Ru)": {"ang": [2.17], "bond_index_ICOBI": [0.47]}, "adsorbate O (which had bonds to 1 C and 1 Hf) to surface Ru (which had 1 O among its neighbours)": {"ang": [2.22, 2.42, 2.43], "bond_index_ICOBI": [0.28, 0.18, 0.18]}, "adsorbate H (which had bonds to 1 C) to surface Ru": {"ang": [1.99], "bond_index_ICOBI": [0.07]}, "adsorbate C (which had bonds to 1 C and 3 H) to surface Ru": {"ang": [2.54], "bond_index_ICOBI": [0.1]}}, "height_of_its_lowest_O_over_the_outermost_O_ang": 0.94, "its_most_changed_bonds_free_and_adsorbed_ang": {"Hf–O": [[1.919, 2.281], [1.919, 2.153], [1.919, 1.945], [1.92, 1.931]], "C–O": [[1.41, 1.479], [1.412, 1.453], [1.412, 1.443], [1.412, 1.428]], "C–H": [[1.092, 1.124], [1.092, 1.113], [1.092, 1.103], [1.092, 1.085]]}, "largest_move_in_the_slab_but_for_H_ang": {"O": 1.53}, "shortest_distance_to_its_periodic_images_ang": 3.8}, "parts_of_the_energy_eV": {"straining_the_slab": 0.97, "straining_the_adsorbate": 3.17, "between_its_periodic_images_without_the_slab": -0.02, "joining_the_two_in_those_shapes": -6.42}, "rVV10's_term_within_the_whole_eV": -1.99, "bader_charges_e": {"net_on_the_adsorbate's_atoms": 0.16, "at_its_closest_bonds_before_and_after": {"adsorbate Hf (which had bonds to 4 O)": [2.64, 2.6], "surface O (which had bonds to 3 Ru)": [-0.93, -1.07], "adsorbate H (which had bonds to 1 C)": [-0.02, -0.06], "adsorbate O (which had bonds to 1 C and 1 Hf)": [-1.26, -1.17]}}, "dipole_of_the_free_adsorbate_debye": 0.23, "work_function_clean_and_covered_eV": [5.29, 4.21], "d_band_centre_of_the_clean_site_from_the_fermi_level_eV": {"Ru": -1.81}, "other_relaxed_structures": [{"binding": "Its Hf is bonded to 1 O of the surface; 2 of its O are each bonded to 1 Ru of the surface. Within the slab 1 Ru–O bond opened and 1 Ru–O bond formed.", "closest_bonds": ["adsorbate Hf (which had bonds to 4 O) to surface O (which had bonds to 3 Ru), 2.17 Å", "adsorbate O (which had bonds to 1 C and 1 Hf) to surface Ru, 2.23 Å"], "energy_from_the_same_zero_eV": -1.95}, {"binding": "3 of its H are each bonded to 1 Ru of the surface.", "closest_bonds": ["adsorbate H (which had bonds to 1 C) to surface Ru, 2.06 Å", "adsorbate H (which had bonds to 1 C) to surface Ru, 2.06 Å"], "energy_from_the_same_zero_eV": -1.94}], "structure": {"about": "In Å, from the slab's nearest atom, with z along the outward normal.", "cell_ang": [[14.271, 0.0, 0.0], [-7.136, 12.359, 0.0], [0.0, 0.0, 31.0]], "adsorbate": ["Hf 4.32 -1.22 2.77", "C 1.57 -1.13 4.65", "C 1.09 -1.34 3.21", "C 0.27 -0.12 2.77", "C 0.23 -2.59 3.19", "O 2.23 -1.47 2.31", "H 0.71 -1.16 5.32", "H 2.26 -1.93 4.93", "H 2.08 -0.18 4.78", "H -0.46 0.17 3.53", "H -0.38 -0.41 1.91", "H 0.91 0.73 2.55", "H 0.63 -3.37 3.83", "H 0.18 -3.02 2.18", "H -0.79 -2.36 3.51", "C 4.33 1.59 6.03", "C 4.30 1.52 4.51", "C 5.46 2.32 3.92", "C 3.00 2.13 3.98", "O 4.40 0.13 4.15", "H 5.25 1.14 6.41", "H 4.28 2.62 6.38", "H 3.48 1.04 6.45", "H 5.25 3.39 3.99", "H 6.40 2.13 4.44", "H 5.59 2.08 2.86", "H 2.94 2.02 2.89", "H 2.12 1.68 4.43", "H 2.98 3.20 4.20", "C 4.69 -4.06 5.76", "C 4.23 -4.21 4.30", "C 5.05 -5.28 3.59", "C 2.77 -4.65 4.29", "O 4.36 -2.96 3.63", "H 4.41 -4.95 6.33", "H 5.77 -3.94 5.83", "H 4.21 -3.19 6.21", "H 6.10 -5.03 3.52", "H 4.67 -5.41 2.57", "H 4.95 -6.24 4.10", "H 2.68 -5.68 4.64", "H 2.17 -4.02 4.94", "H 2.37 -4.61 3.27", "C 8.92 -1.69 2.51", "C 7.60 -1.38 3.19", "C 7.71 -0.08 3.97", "C 7.29 -2.51 4.15", "O 6.52 -1.25 2.18", "H 9.73 -1.78 3.24", "H 8.88 -2.67 2.01", "H 9.25 -0.85 1.87", "H 8.55 -0.16 4.67", "H 6.80 0.08 4.54", "H 7.89 0.77 3.32", "H 8.13 -2.63 4.83", "H 7.15 -3.44 3.60", "H 6.41 -2.29 4.73"], "nearest_atoms_of_the_slab": ["Ru 0.00 0.00 0.00", "Ru 9.15 -1.77 -0.01", "O 4.09 0.48 1.45", "O 8.17 1.24 1.19", "Ru 1.99 -1.81 0.13", "Ru -0.48 -2.69 0.06", "Ru 6.53 -2.56 0.14", "Ru 7.05 -0.07 0.13", "O 7.12 -4.17 1.20", "O 1.99 -5.90 1.21", "Ru 9.77 0.89 0.05", "O -2.12 -2.34 1.20", "Ru 8.72 -4.46 0.05", "Ru 1.47 -4.35 0.06", "Ru 3.62 -6.20 0.07", "Ru 6.02 -5.37 0.07", "Ru 4.53 -0.86 -0.05", "Ru -2.61 -0.79 0.05", "Ru 5.01 1.70 -0.02", "Ru 2.56 0.93 0.02", "Ru 11.12 -3.61 0.06", "Ru 0.59 2.63 0.06", "Ru 2.96 3.50 0.07", "O -1.03 2.94 1.20", "Ru 4.02 -3.50 -0.01", "Ru -2.12 1.71 0.07", "O 4.04 4.72 1.22", "Ru -1.06 -5.31 -0.03"]}}, "as_the_other_functionals_relaxed_it": {"rev-vdW-DF2": {"lattice_longer_by_percent": 0.5, "binding": "Its Hf is bonded to 1 O and 1 Ru of the surface; 1 of its O is bonded to 1 Ru of the surface; 2 of its H are each bonded to 1 Ru of the surface; 1 of its O is bonded to 2 Ru of the surface; 1 of its C is bonded to 1 Ru of the surface. Within the slab 1 Ru–O bond opened and 1 Ru–O bond formed.", "bond_from_its_Hf_to_O_ang": 2.2}}, "orbital_levels_from_the_vacuum_eV": {"about": "An empty level within 1.2 eV of the vacuum is left out.", "r²SCAN+rVV10": {"free_adsorbate": {"highest_filled": -6.15}}}, "notes_on_the_results": {"doubts": ["It counts as whole, but has 1 Hf–O bond stretched by over 18%, and so has gone part of the way to a reaction."]}, "runs_below": "They are those on the slab with its adsorbate, and any that ran out of memory. The references' had like inputs, and are left out with their warnings. The first steps were stopped after six on purpose, which the DFT code can call a failure.", "run_times": ["relaxations with a learned potential, and not DFT (176 atoms): 72 s on one shared H100.", "search for poses with the learned potential PET-MAD-S 1.6.0 and D3 (176 atoms): 2,785 s on 16 vCPUs (AMD EPYC).", "r²SCAN+rVV10 first steps from several poses in the DFT code, 3 runs (176 atoms): 780 to 2,353 s each on 16 vCPUs (AMD EPYC).", "r²SCAN+rVV10 relaxation, 6 runs (176 atoms): 181 to 1,537 s each on 16 vCPUs (AMD EPYC, AMD EPYC 9755).", "r²SCAN+rVV10 single point, 3 runs (176 atoms): 665 to 2,793 s each on 32 vCPUs (AMD EPYC 9755, Intel Xeon).", "rev-vdW-DF2 relaxation (176 atoms): 1,421 s on 16 vCPUs (AMD EPYC 9755).", "rev-vdW-DF2 single point (176 atoms): 303 s on 32 vCPUs (AMD EPYC 9755).", "vdW-DF2 relaxation (176 atoms): 3,473 s on 16 vCPUs (AMD EPYC 9755).", "vdW-DF2 single point (176 atoms): 503 s on 32 vCPUs (AMD EPYC 9755).", "run in the DFT code that needed more memory: 52 s on 8 vCPUs (AMD EPYC)."]}